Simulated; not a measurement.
{"formula": "Pd2Pt2Cu", "space_group": "Immm", "property": "relaxed structure and formation energy", "method": {"name": "r²SCAN", "program": "dft", "known_error": "On alloys and other crystals with few anions or none in our tests, it missed measured formation enthalpies by 0.05 eV per atom and volumes by 1.5% on average. Its competing phases and elements may have used any of our builds. Put on one zero, their energies agreed within 0.13 meV per atom in nine of ten, but about one magnetic run in fifty ended in another state."}, "notes": ["A learned potential took the relaxation's first steps, and DFT finished it. No distortion of lower symmetry was looked for, except any that an order of spins or orbitals brings, so the crystal may be unstable against one.", "The values with spin–orbit coupling rest on a further run, with no atom moved and the spins started along c. All the others leave it out.", "The hull is built from a list of measured and predicted phases of these elements, in the same method. Most of those were relaxed by a learned potential and then loosely by DFT, which in a few left the potential's cell as it was.", "In our tests the cohesive energies of 22 transition metals missed by 0.4 eV per atom on average, and a compound carries its elements' errors in proportion.", "The states at the Fermi level are averaged over about 0.1 eV.", "The formation energy is relative to fcc Pd (ferromagnetic in r²SCAN, unlike the real metal; the moments lower that metal by about 10 meV per Pd atom), fcc Pt and fcc Cu.", "Our list of phases has no other structure of this formula, so none was compared."], "caution": "Some of these results are doubtful; see the notes after them.", "structure": {"cell": {"a": 2.745, "b": 3.851, "c": 13.678}, "sites": [["Pd", "4i", 0, 0, 0.1986], ["Pt", "4i", 0, 0, 0.4039], ["Cu", "2a", 0, 0, 0]], "relaxed_in": "r²SCAN", "before_relaxation": {"source": "a calculated one from the Alexandria database", "space_group": "Immm", "cell": {"a": 2.778, "b": 3.882, "c": 13.829}, "sites": [["Pd", "4i", 0, 0, 0.1983], ["Pt", "4i", 0, 0, 0.4037], ["Cu", "2a", 0, 0, 0]]}}, "values": {"formation_energy_eV_per_atom": -0.072, "energy_above_hull_meV_per_atom": 28, "cohesive_energy_eV_per_atom": 4.76, "band_gap_eV": 0.0, "states_at_fermi_level_per_eV_per_atom": 1.24, "unenhanced_sommerfeld_coefficient_mJ_per_K2_per_mol_of_atoms": 2.91, "density_g_per_cm3": 15.31, "volume_Å3_per_atom": 14.46, "magnetic_order": "ferromagnetic", "kind_of_order_is_decided_in_this_method": false, "net_moment_μB_per_formula_unit": 0.87, "formation_energy_with_spin_orbit_eV_per_atom": -0.071, "band_gap_with_spin_orbit_eV": 0.0, "dimensions_of_bonding": 3, "is_polar": false, "nearest_neighbours_Å": {"Pt–Pt": 2.63, "Pt–Cu": 2.71, "Pd–Cu": 2.72}, "neighbours": {"Pd": "1 Cu at 2.72 Å, 6 Pd (2 at 2.74 and 4 at 2.75 Å) and 5 Pt (4 at 2.75 and 1 at 2.81 Å) [cuboctahedron]", "Pt": "3 Pt (1 at 2.63 and 2 at 2.74 Å), 4 Cu at 2.71 Å and 5 Pd (4 at 2.75 and 1 at 2.81 Å) [cuboctahedron]", "Cu": "8 Pt at 2.71 Å, 2 Pd at 2.72 Å and 2 Cu at 2.74 Å [cuboctahedron]"}, "lowest_mixture_of_other_formulas": [{"formula": "PdPt2Cu", "space_group": "Imma", "share_of_atoms": 0.6, "formation_energy_eV_per_atom": -0.122, "structure_is_by_analogy": true}, {"formula": "Pd5Pt2Cu", "space_group": "Immm", "share_of_atoms": 0.4, "formation_energy_eV_per_atom": -0.067, "structure_is_by_analogy": true}], "energy_above_that_mixture_meV_per_atom": 28}, "notes_on_the_results": {"notes": ["The magnetic order is undecided, since the lowest states are too close to rank with confidence. DFT often gives a metal weak moments that the real one lacks, so this one's may not be real.", "Its states at the Fermi level have no value with spin–orbit coupling, since the ground state and the further runs with it and without it don't all have the same net moment, which may or may not be the coupling's doing.", "The moments vanish in a run with spin–orbit coupling, so the magnetic order that is given may exist only without it."]}, "run_times": {"relaxation_and_ground_state": ["The learned potential PET-MAD, first guess at the structure, which DFT may not use (5 atoms): 16 s on 4 vCPUs (AMD EPYC).", "r²SCAN single point, 15 runs: from 8 s (5 atoms, 480 k-points, light settings) to 64 s (10 atoms, 240 k-points, spin-polarised, light settings) on 4 vCPUs (AMD EPYC), summing to 6.1 min.", "r²SCAN single point, 12 runs (10 atoms, 240 k-points, spin-polarised, light settings): 8 to 33 s each on 16 vCPUs (AMD EPYC), summing to 3.7 min.", "r²SCAN relaxation, 2 runs (5 atoms, 5 steps): 11 s (1,280 k-points) and 12 s (560 k-points, spin-polarised) on 16 vCPUs (AMD EPYC).", "r²SCAN single point with band energies (5 atoms, 1,280 k-points, bands at 535 k-points, spin-polarised): 19 s on 16 vCPUs (AMD EPYC).", "r²SCAN single point with density of states (5 atoms, 384 k-points, 3,072-point k-mesh for the density of states, spin-polarised): 14 s on 16 vCPUs (AMD EPYC).", "r²SCAN+SOC single point with density of states, 2 runs (5 atoms, 384 k-points, 3,072-point k-mesh for the density of states): 29 to 33 s each on 16 vCPUs (AMD EPYC).", "r²SCAN+SOC single point with density of states (5 atoms, 384 k-points, 3,072-point k-mesh for the density of states): 2.7 min on 16 vCPUs (AMD EPYC).", "Together these used 2.7 vCPU-hours."]}}